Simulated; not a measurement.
{"formula": "Hf2AgIn", "space_group": "P4/mmm", "property": "plasma frequency and Fermi velocity", "method": {"name": "r²SCAN", "program": "The DFT code and BoltzTraP2 26.3.1", "known_error": "In our tests on 28 metals, its plasma frequencies missed the measured ones by 13% in the median and were mostly too high, most of all in the magnets Fe and FeSn, at 1.7 and 2.6 times the measured."}, "notes": ["BoltzTraP2 interpolated the bands from 234 irreducible k-points. The sums over the Fermi surface are at 300 K, without spin–orbit coupling. The plasma frequency is Drude's, unscreened. All electrons are taken to have one mean free path λ, which isn't calculated. Correlations that make electrons heavier are left out."], "structure": {"cell": {"a": 3.097, "c": 8.453}, "sites": [["Hf", "2g", 0, 0, 0.2396], ["Ag", "1c", 0.5, 0.5, 0], ["In", "1d", 0.5, 0.5, 0.5]], "relaxed_in": "r²SCAN", "starting_structure": "a calculated one from the Alexandria database"}, "values": {"plasma_frequency_eV": 4.58, "rms_fermi_velocity_1e5_m_per_s": 4.79, "resistivity_times_mean_free_path_1e-16_ohm_m2": 12.1, "lowest_plasma_frequency_eV": 3.84, "highest_plasma_frequency_eV": 4.91, "resistivity_times_mean_free_path_along_best_axis_1e-16_ohm_m2": 10.2, "resistivity_times_mean_free_path_along_worst_axis_1e-16_ohm_m2": 19.0}, "ground_state": {"method": "r²SCAN", "program": "dft", "energy_above_hull_meV_per_atom": 94, "magnetic_order": "none"}, "notes_on_the_results": {"notes": ["The plasma frequency is 4.91 eV in the ab plane and 3.84 along c, with a root mean square of 4.58. On their own k-mesh, these sums have 0.71 states per eV and atom at the Fermi level.", "The resistivity times λ is 10.2 × 10⁻¹⁶ Ω m² in the ab plane and 19.0 along c, with a harmonic mean of 12.1."]}, "run_times": {"this_property": ["r²SCAN single point with band energies, 3 runs (4 atoms, 588 k-points): from 8 s (bands at 105 k-points) to 9 s (bands at 320 k-points) on 4 vCPUs (AMD EPYC), summing to 26 s.", "BoltzTraP2, band interpolation and Boltzmann transport, 2 runs (4 atoms, 5 bands): 9 s (105 irreducible k-points) and 9 s (234 irreducible k-points) on 4 vCPUs (Intel Xeon).", "Together these used 2.9 vCPU-minutes."]}}